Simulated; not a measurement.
{"formula": "Sr2LaNbN4", "space_group": "Pmn2_1", "property": "Raman spectrum", "method": {"name": "harmonic modes at Γ, from force constants, Born charges and Raman tensors by perturbation theory in r²SCAN, with Placzek's formula for a powder's areas at 532 nm and 300 K, off resonance", "program": "The DFT code, with our own scripts for the modes, their symmetries and their areas", "known_error": "In our tests on 40 insulators, half of 110 measured Raman lines were met within 1.4%, and nine in ten within 7%; the line of largest area was the one that is measured strongest in 8 of 10 crystals (whose spectra we took from memory), and no efficiency was set against a measured one."}, "notes": ["Strongest means of largest area. Widths aren't calculated, and a narrow line may stand taller.", "Only a few kinds of bond are examined in naming a mode's motion, so it may also stretch others.", "Stability away from Γ wasn't calculated.", "The remaining notes are on the crystal's structure and ground state.", "The gap in r²SCAN is typically 20 to 30% too narrow, by our tests."], "caution": "Some of these results are doubtful; see the notes after them.", "structure": {"cell": {"a": 7.767, "b": 7.113, "c": 5.64}, "sites": [["Sr", "4b", 0.2448, 0.1664, 0], ["La", "2a", 0, 0.3614, 0.494], ["Nb", "2a", 0, 0.6736, 0.9693], ["N", "2a", 0, 0.4047, 0.0546], ["N", "2a", 0, 0.6668, 0.6284], ["N", "4b", 0.2191, 0.8053, 0.0438]], "relaxed_in": "r²SCAN", "starting_structure": "a calculated one from the Alexandria database"}, "values": {"lines_allowed_by_symmetry": 45, "strongest_line_cm-1": 380, "strongest_line_percent_of_area": 11, "strongest_line_efficiency_1e-9_per_cm_per_sr": 210, "total_efficiency_1e-9_per_cm_per_sr": 2000, "lines": [{"frequency_cm-1": 56, "symmetry": "A2", "area_percent_of_strongest": 51, "kinetic_energy_and_motion": "La 40%, Sr 34%"}, {"frequency_cm-1": 94, "symmetry": "A2", "area_percent_of_strongest": 4, "kinetic_energy_and_motion": "Sr 62%, La 26%"}, {"frequency_cm-1": 94, "symmetry": "A1", "area_percent_of_strongest": 14, "kinetic_energy_and_motion": "La 68%, Sr 21%"}, {"frequency_cm-1": 105, "symmetry": "B2", "area_percent_of_strongest": 3, "kinetic_energy_and_motion": "La 80%, Sr 16%"}, {"frequency_cm-1": 106, "symmetry": "B1", "area_percent_of_strongest": "<1", "kinetic_energy_and_motion": "Sr 73%, La 18%"}, {"frequency_cm-1": 118, "symmetry": "A2", "area_percent_of_strongest": 5, "kinetic_energy_and_motion": "Sr 85%"}, {"frequency_cm-1": 126, "symmetry": "A1", "area_percent_of_strongest": 15, "kinetic_energy_and_motion": "Sr 51%, Nb 32%"}, {"frequency_cm-1": 130, "symmetry": "B2", "area_percent_of_strongest": 3, "kinetic_energy_and_motion": "Nb 43%, Sr 37%, N 17%; shifts NbN₄ groups"}, {"frequency_cm-1": 134, "symmetry": "B1", "area_percent_of_strongest": "<1", "kinetic_energy_and_motion": "Sr 63%, La 34%"}, {"frequency_cm-1": 142, "symmetry": "A1", "area_percent_of_strongest": 29, "kinetic_energy_and_motion": "La 61%, Sr 35%"}, {"frequency_cm-1": 143, "symmetry": "A2", "area_percent_of_strongest": 3, "kinetic_energy_and_motion": "Sr 76%"}, {"frequency_cm-1": 149, "symmetry": "B1", "area_percent_of_strongest": "<1", "kinetic_energy_and_motion": "Sr 95%"}, {"frequency_cm-1": 157, "symmetry": "B2", "area_percent_of_strongest": "<1", "kinetic_energy_and_motion": "La 48%, Sr 43%"}, {"frequency_cm-1": 166, "symmetry": "A1", "area_percent_of_strongest": 59, "kinetic_energy_and_motion": "Sr 46%, Nb 28%"}, {"frequency_cm-1": 169, "symmetry": "B2", "area_percent_of_strongest": 6, "kinetic_energy_and_motion": "Sr 79%"}, {"frequency_cm-1": 189, "symmetry": "A2", "area_percent_of_strongest": 51, "kinetic_energy_and_motion": "Nb 34%, Sr 28%, N 20%"}, {"frequency_cm-1": 197, "symmetry": "A1", "area_percent_of_strongest": 37, "kinetic_energy_and_motion": "Sr 61%, Nb 19%"}, {"frequency_cm-1": 198, "symmetry": "B1", "area_percent_of_strongest": 7, "kinetic_energy_and_motion": "Nb 41%, N 28%, La 16%"}, {"frequency_cm-1": 199, "symmetry": "B2", "area_percent_of_strongest": 9, "kinetic_energy_and_motion": "Nb 31%, Sr 30%, La 20%"}, {"frequency_cm-1": 203, "symmetry": "A1", "area_percent_of_strongest": 63, "kinetic_energy_and_motion": "Sr 45%, Nb 27%, N 16%"}, {"frequency_cm-1": 212, "symmetry": "B2", "area_percent_of_strongest": 8, "kinetic_energy_and_motion": "Sr 52%, Nb 32%, N 16%"}, {"frequency_cm-1": 272, "symmetry": "A2", "area_percent_of_strongest": 6, "kinetic_energy_and_motion": "N 84%; turns NbN₄ groups"}, {"frequency_cm-1": 274, "symmetry": "B2", "area_percent_of_strongest": 12, "kinetic_energy_and_motion": "N 84%; turns NbN₄ groups"}, {"frequency_cm-1": 278, "symmetry": "B1", "area_percent_of_strongest": 3, "kinetic_energy_and_motion": "N 79%; turns NbN₄ groups"}, {"frequency_cm-1": 288, "symmetry": "A1", "area_percent_of_strongest": 47, "kinetic_energy_and_motion": "N 83%; turns NbN₄ groups"}, {"frequency_cm-1": 298, "symmetry": "A2", "area_percent_of_strongest": 32, "kinetic_energy_and_motion": "N 89%; turns NbN₄ groups"}, {"frequency_cm-1": 316, "symmetry": "B1", "area_percent_of_strongest": 5, "kinetic_energy_and_motion": "N 99%; turns NbN₄ groups"}, {"frequency_cm-1": 344, "symmetry": "A1", "area_percent_of_strongest": 54, "kinetic_energy_and_motion": "N 76%, Nb 23%; bends NbN₄ groups"}, {"frequency_cm-1": 375, "symmetry": "B1", "area_percent_of_strongest": 35, "kinetic_energy_and_motion": "N 93%; bends NbN₄ groups"}, {"frequency_cm-1": 380, "symmetry": "A1", "area_percent_of_strongest": 100, "kinetic_energy_and_motion": "N 97%; bends NbN₄ groups"}, {"frequency_cm-1": 380, "symmetry": "B2", "area_percent_of_strongest": 31, "kinetic_energy_and_motion": "N 77%, Nb 21%; bends NbN₄ groups"}, {"frequency_cm-1": 381, "symmetry": "A2", "area_percent_of_strongest": 76, "kinetic_energy_and_motion": "N 95%; bends NbN₄ groups"}, {"frequency_cm-1": 417, "symmetry": "B2", "area_percent_of_strongest": 8, "kinetic_energy_and_motion": "N 91%; bends NbN₄ groups"}, {"frequency_cm-1": 463, "symmetry": "B1", "area_percent_of_strongest": 17, "kinetic_energy_and_motion": "N 96%; bends NbN₄ groups"}, {"frequency_cm-1": 467, "symmetry": "A2", "area_percent_of_strongest": 24, "kinetic_energy_and_motion": "N 97%; bends NbN₄ groups"}, {"frequency_cm-1": 472, "symmetry": "B2", "area_percent_of_strongest": 22, "kinetic_energy_and_motion": "N 96%; bends NbN₄ groups"}, {"frequency_cm-1": 501, "symmetry": "A1", "area_percent_of_strongest": 19, "kinetic_energy_and_motion": "N 98%; bends NbN₄ groups"}, {"frequency_cm-1": 539, "symmetry": "B1", "area_percent_of_strongest": 4, "kinetic_energy_and_motion": "N 80%, Nb 20%; stretches Nb–N antisymmetrically"}, {"frequency_cm-1": 565, "symmetry": "A1", "area_percent_of_strongest": 22, "kinetic_energy_and_motion": "N 80%, Nb 20%; stretches Nb–N antisymmetrically"}, {"frequency_cm-1": 586, "symmetry": "A2", "area_percent_of_strongest": 28, "kinetic_energy_and_motion": "N 81%, Nb 19%; stretches Nb–N antisymmetrically"}, {"frequency_cm-1": 589, "symmetry": "A1", "area_percent_of_strongest": 4, "kinetic_energy_and_motion": "N 85%; stretches Nb–N antisymmetrically"}, {"frequency_cm-1": 623, "symmetry": "B2", "area_percent_of_strongest": "<1", "kinetic_energy_and_motion": "N 86%; stretches Nb–N antisymmetrically"}, {"frequency_cm-1": 638, "symmetry": "B2", "area_percent_of_strongest": "<1", "kinetic_energy_and_motion": "N 88%; stretches Nb–N antisymmetrically"}, {"frequency_cm-1": 765, "symmetry": "A1", "area_percent_of_strongest": 12, "kinetic_energy_and_motion": "N 99%; stretches Nb–N symmetrically"}, {"frequency_cm-1": 766, "symmetry": "B2", "area_percent_of_strongest": 4, "kinetic_energy_and_motion": "N 99%; stretches Nb–N symmetrically"}], "optical_modes_by_where_symmetry_allows_them": {"Raman": "10A2", "Raman and infrared": "13A1 + 9B1 + 13B2"}, "mean_electronic_permittivity": 5.54}, "ground_state": {"method": "r²SCAN", "program": "dft", "energy_above_hull_meV_per_atom": 21, "magnetic_order": "none"}, "notes_on_the_results": {"notes": ["The line at 381 cm⁻¹ is 76% as strong as the strongest, so the calculation's error could make them change places.", "A spectrum might not resolve the strongest and the lines at 380.3 and 380.8 cm⁻¹. As one line, they would have an efficiency of 437 × 10⁻⁹ per cm and steradian, but only vibrations that symmetry makes equal count as one line here.", "In the vibration at 380 cm⁻¹, with the largest move of an atom taken as 0.1 Å, the first-order changes of length include −0.02 to +0.02 Å for Nb–N (1.92 to 1.99 Å long), −0.10 to +0.10 Å for La–N (2.30 to 2.50 Å long, and changing most at 2.30) and −0.05 to +0.07 Å for Sr–N (2.42 to 2.60 Å long, and changing most at 2.59).", "For the three strongest lines, the sites with at least 15% of the kinetic energy are: N3 (59%) and N2 (26%) in the A1 line at 380 cm⁻¹; N1 (53%) and N3 (35%) in the A2 line at 381 cm⁻¹; Sr (45%) and Nb (27%) in the A1 line at 203 cm⁻¹. An element's sites are numbered in the structure's order.", "With a least direct gap of only 2.11 eV in r²SCAN, the Raman strengths are rough, and in our test a gap of 1.2 eV gave ZnO the wrong strongest line. They grow fast as a gap narrows, so any error in the gap shows in them, and a laser of 2.33 eV that is near the real gap, or above it, gives other strengths, by resonance.", "Polar modes are given at their transverse frequencies, with only the Raman area that is scattered within about 15 cm⁻¹ of those. Their longitudinal and oblique waves scatter at other frequencies, up to 772 cm⁻¹, and are left out of the lines, the total and the shares."]}, "run_times": {"this_property": ["r²SCAN DFPT Γ-point phonons, permittivity and Born charges with their ground state (16 atoms, 48 k-points, further k-points of its own for the field's response): 65 s on 16 vCPUs (AMD EPYC).", "r²SCAN DFPT Raman tensors and χ⁽²⁾ with their ground state (16 atoms, 48 k-points, further k-points of its own for the field's response): 2.1 min on 16 vCPUs (AMD EPYC).", "Together these used 52 vCPU-minutes."]}}